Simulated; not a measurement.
{"formula": "ZnO2", "space_group": "Pa-3", "property": "band gap under pressure", "method": {"name": "r²SCAN, from cells of slightly less and more volume with the shape and atoms relaxed, at 0 K", "program": "dft", "known_error": "In our tests of r²SCAN on nine mostly stiff crystals without moments, the gap's dE/d ln V was on average 1.0 eV from the measured one and its dE/dP 7 meV per GPa, though a soft crystal's error per GPa can be many times that."}, "notes": ["The remaining notes are on the crystal's structure and ground state.", "The gap in r²SCAN is typically 20 to 30% too narrow, by our tests."], "caution": "The crystal's structure or ground state is in some doubt; see the notes after the results.", "values": {"gap_slope_with_pressure_meV_per_GPa": 11.6, "gap_slope_with_log_volume_eV": -1.9, "least_direct_gap_slope_with_log_volume_eV": -2.35, "hydrostatic_bulk_modulus_GPa": 164}, "measured": ["Measured on ZnO2 (Pa-3): bulk modulus 174 GPa (nanostructure, compression to 36 GPa at room temperature)."], "structure": {"cell": {"a": 4.873}, "sites": [["Zn", "4a", 0, 0, 0], ["O", "8c", 0.4122, 0.4122, 0.4122]], "relaxed_in": "r²SCAN", "starting_structure": "a calculated one from the Materials Project"}, "ground_state": {"method": "r²SCAN", "program": "dft", "energy_above_hull_meV_per_atom": 213, "band_gap_eV": 2.88, "magnetic_order": "none"}, "notes_on_the_results": {"notes": ["With 2% less and more volume (steps of 0.02 in ln V), and the shape and atoms relaxed, the pressure changes by +3.44 and −3.13 GPa, which is a bulk modulus of 164 GPa.", "The r²SCAN gap changes by +37 meV when squeezed and by −39 meV when stretched, so dE/d ln V is −1.90 eV and dE/dP is 11.6 meV per GPa.", "The least direct gap changes by +46 meV when squeezed and by −48 meV when stretched, so its dE/d ln V is −2.35 eV and its dE/dP is 14.3 meV per GPa.", "The remaining notes are on the crystal's structure and ground state.", "Learned potentials relaxed some other structures of this formula and put them higher, and DFT didn't calculate them, so one may still be lower."]}, "run_times": {"this_property": ["r²SCAN relaxation in a fixed cell, 3 runs (12 atoms, 432 k-points): from 6 s (1 step) to 8 s (3 steps) on 16 vCPUs, summing to 21 s.", "r²SCAN single point with band energies, 3 runs (12 atoms, 5×5×5 k-mesh, bands at 35 k-points): 6 to 7 s each on 4 vCPUs (Intel Xeon), summing to 19 s.", "Together these used 6.9 vCPU-minutes."]}}